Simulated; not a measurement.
{"formula": "RuOF3", "space_group": "P2_12_12_1", "property": "refractive index and optical absorption", "method": {"name": "r²SCAN by independent particles, moved to HSE06's gap, without excitons, local fields, phonons or spin–orbit coupling", "program": "dft", "known_error": "We have no test on magnets, and in our tests on 54 other crystals with direct gaps over 1.2 eV, it missed the refractive index measured below the gap by 3% on average."}, "notes": ["The onsets share the error of HSE06's gap. In our one test on a magnet of a 4d or 5d metal HSE06's gap was about 2 eV wider than the measured one, and in 44 magnetic insulators of 3d metals it missed by 0.7 eV on average.", "Coordinates of k are in the reciprocal axes of the conventional cell.", "The remaining notes are on the crystal's structure and ground state.", "r²SCAN can choose the wrong magnetic order, or give one to a crystal that really has none."], "caution": "Some of these results are doubtful; see the notes after them.", "values": {"refractive_index_at_long_wavelengths": 2.53, "electronic_permittivity": 6.4, "refractive_index_at_589_nm": 2.96, "refractive_index_at_589_nm_by_polarisation": {"along a": 2.48, "along b": 3.62, "along c": 2.66}, "birefringence_at_long_wavelengths": 0.681, "birefringence_at_589_nm": 1.145, "abbe_number": null, "onset_of_direct_absorption_at_1_per_μm_eV": 2.46, "onset_above_band_gap_eV": 0.09, "onset_of_direct_absorption_at_10_per_μm_eV": 2.63, "direct_absorption_at_589_nm_per_μm": 0, "efficiency_of_an_ideal_solar_cell_0.5_μm_thick_by_direct_absorption_percent": 13.2}, "structure": {"cell": {"a": 4.95, "b": 5.409, "c": 8.999}, "sites": [["Ru", "4a", 0.1444, 0.1319, 0.1419], ["O", "4a", 0.0161, 0.4042, 0.2432], ["F", "4a", 0.0351, 0.8699, 0.7439], ["F", "4a", 0.18, 0.6361, 0.4956], ["F", "4a", 0.2221, 0.1111, 0.5179]], "relaxed_in": "r²SCAN", "starting_structure": "a guess, made by putting other elements into another crystal's structure, and relaxing or resizing it with learned potentials"}, "ground_state": {"method": "r²SCAN", "program": "dft", "energy_above_hull_meV_per_atom": 0, "magnetic_order": "antiferromagnetic"}, "notes_on_the_results": {"notes": ["Every transition is moved up by 1.39 eV, which makes the least direct gap 2.40 eV, as in HSE06. That is also its band gap, to within 0.02 eV.", "The transition across r²SCAN's least direct gap, at the zone-boundary point k = (0.5, 0.5, 0), is forbidden or nearly so: its Kane energy 2|p|²/m is under 0.01 eV. No transition at that point up to 3.0 eV higher has a mean Kane energy of 1 eV.", "Some polarisation reaches 1 per μm at 2.45 eV, and at 2.59 eV all of them do, a spread of 0.14 eV. By axis, it is first reached at 2.59 eV along a, 2.45 eV along b and 2.45 eV along c.", "Up to 9 eV, the mean ε₂, smoothed, has 5 peaks, of which the lowest in energy and the most prominent are 7.9 at 2.8 eV, 20 at 3.4 eV, 5.1 at 5.2 eV and 6.6 at 8.0 eV.", "The mean index rises by 0.7724 from 656 to 486 nm, for an Abbe number of 2.5, which doesn't count, since the crystal absorbs at or near those wavelengths.", "Sunlight (AM1.5G) offers 7.8 mA/cm² above the band gap of 2.38 eV, of which a film 500 nm thick on a mirror, with no reflection at its front, absorbs 6.9. With only the radiative loss of a perfect absorber with that gap, a film's efficiency would be 13.2%. That is as uncertain as the absorption near the edge.", "The shift exceeds the gap that it corrects, so the strength of the absorption near the edge is uncertain. Where that absorption is strong, the index is uncertain too, even at long wavelengths. In a magnet one shift for all transitions is crude, and those within an ion's own shell, which colour many such crystals, are missing.", "The remaining notes are on the crystal's structure and ground state.", "Without a U, the gap in r²SCAN of a compound with moments on an open d shell can be several times too narrow.", "The ground state leaves out spin–orbit coupling, which is strong on Ru, and can change or remove the moments, and with them the order and any gap."]}, "run_times": {"this_property": ["HSE06 single point with band energies (20 atoms, 32 k-points, bands at 1 k-point, spin-polarised): 83 s on 16 vCPUs (AMD EPYC).", "r²SCAN single point with independent-particle optics, 2 runs (20 atoms, 150 k-points, spin-polarised): 85 s (1 k-point for the optics, 46 empty bands) and 19 min (75 empty bands) on 16 vCPUs (AMD EPYC).", "Together these used 5.9 vCPU-hours."]}}